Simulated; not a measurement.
{"formula": "BaSrLaBiO6", "space_group": "P222", "property": "relaxed structure and formation energy", "method": {"name": "r²SCAN", "program": "dft", "known_error": "On oxides and halides in our tests, it missed measured formation enthalpies by 0.07 eV per atom and volumes by 1% on average. Its competing phases and elements may have used any of our builds. Put on one zero, their energies agreed within 0.13 meV per atom in nine of ten, but about one magnetic run in fifty ended in another state."}, "notes": ["A learned potential took the relaxation's first steps, and DFT finished it. No distortion of lower symmetry was looked for, except any that an order of spins or orbitals brings, so the crystal may be unstable against one.", "The values with spin–orbit coupling rest on a further run, with no atom moved. All the others leave it out. In our tests on four compounds of Pb, formation energies lay 0.12 eV per atom below measured enthalpies on average without the coupling, and 0.03 below with it.", "The hull is built from a list of measured and predicted phases of these elements, in the same method. Most of those were relaxed by a learned potential and then loosely by DFT, which in a few left the potential's cell as it was.", "Without spin–orbit coupling, which lowers free atoms of Tl, Pb, Bi and Po, the cohesive energy is too high.", "A label such as Ba1 counts that element's sites, in the structure's order.", "The relaxed crystal is itself among the listed phases, one from the Materials Project.", "The gap in r²SCAN is typically 20 to 30% too narrow, by our tests."], "structure": {"cell": {"a": 8.738, "b": 8.745, "c": 8.698}, "sites": [["Ba", "1a", 0, 0, 0], ["Ba", "1b", 0.5, 0, 0], ["Ba", "1c", 0, 0.5, 0], ["Ba", "1f", 0.5, 0, 0.5], ["Sr", "1d", 0, 0, 0.5], ["Sr", "1e", 0.5, 0.5, 0], ["Sr", "1g", 0, 0.5, 0.5], ["Sr", "1h", 0.5, 0.5, 0.5], ["La", "4u", 0.2502, 0.2517, 0.7486], ["Bi", "4u", 0.2493, 0.2529, 0.2538], ["O", "4u", 0.0142, 0.2364, 0.2053], ["O", "4u", 0.2204, 0.4865, 0.3024], ["O", "4u", 0.2057, 0.2019, 0.4861], ["O", "4u", 0.275, 0.016, 0.2132], ["O", "4u", 0.2921, 0.2987, 0.0179], ["O", "4u", 0.4848, 0.2765, 0.3011]], "relaxed_in": "r²SCAN", "before_relaxation": {"source": "a calculated one from the Materials Project", "space_group": "P222", "cell": {"a": 8.817, "b": 8.817, "c": 8.826}, "sites": [["Ba", "1a", 0, 0, 0], ["Ba", "1b", 0.5, 0, 0], ["Ba", "1c", 0, 0.5, 0], ["Ba", "1f", 0.5, 0, 0.5], ["Sr", "1d", 0, 0, 0.5], ["Sr", "1e", 0.5, 0.5, 0], ["Sr", "1g", 0, 0.5, 0.5], ["Sr", "1h", 0.5, 0.5, 0.5], ["La", "4u", 0.2499, 0.2521, 0.7474], ["Bi", "4u", 0.2495, 0.253, 0.2542], ["O", "4u", 0.0115, 0.2245, 0.2128], ["O", "4u", 0.2067, 0.4887, 0.2936], ["O", "4u", 0.2107, 0.2061, 0.4891], ["O", "4u", 0.2842, 0.0138, 0.2219], ["O", "4u", 0.2879, 0.2946, 0.0152], ["O", "4u", 0.4864, 0.2898, 0.2966]]}}, "values": {"formation_energy_eV_per_atom": -2.572, "energy_above_hull_meV_per_atom": 25, "cohesive_energy_eV_per_atom": 5.28, "band_gap_eV": 2.67, "gap_is_direct": false, "least_direct_gap_eV": 2.71, "density_g_per_cm3": 6.68, "volume_Å3_per_atom": 16.62, "magnetic_order": "none", "formation_energy_with_spin_orbit_eV_per_atom": -2.526, "band_gap_with_spin_orbit_eV": 2.64, "least_direct_gap_with_spin_orbit_eV": 2.75, "dimensions_of_bonding": 3, "is_polar": false, "nearest_neighbours_Å": {"Bi–O": 2.1, "La–O": 2.35, "Sr–O": 2.52, "Ba–O": 2.71}, "neighbours": {"Ba1": "8 O (4 at 2.73 and 4 at 3.04 Å) [distorted BaO₈ cube; 4 more O at 3.66 Å]", "Ba2": "8 O (4 at 2.71 and 4 at 3.19 Å) [4 more O at 3.57 Å]", "Ba3 and Ba4": "12 O at 2.92 to 3.26 Å [distorted BaO₁₂ icosahedron]", "Sr1 and Sr2": "8 O (4 at 2.52 to 2.53 and 4 at 3.27 to 3.30 Å) [more O from 3.47 Å]", "Sr3": "8 O (4 at 2.58 and 4 at 3.17 Å) [4 more O at 3.45 Å]", "Sr4": "8 O (4 at 2.61 and 4 at 2.99 Å) [distorted SrO₈ cube]", "La": "6 O at 2.35 to 2.41 Å [LaO₆ octahedron]", "Bi": "6 O (3 at 2.10, 2 at 2.11 and 1 at 2.12 Å) [BiO₆ octahedron]", "O1": "1 Bi at 2.10 Å, 1 La at 2.35 Å, 2 Ba at 2.73 and 2.92 Å and 1 Sr at 3.30 Å", "O2, O3 and O6": "1 Bi at 2.10 to 2.11 Å, 1 La at 2.35 to 2.37 Å, 2 Sr (1 at 2.52 to 2.61 and 1 at 2.99 to 3.27 Å) and 1 Ba at 2.98 to 3.26 Å", "O4": "1 Bi at 2.11 Å, 1 La at 2.37 Å and 3 Ba (1 at 2.71, 1 at 3.04 and 1 at 3.18 Å)", "O5": "1 Bi at 2.12 Å, 1 La at 2.41 Å, 1 Sr at 2.53 Å and 2 Ba at 3.10 and 3.19 Å"}, "shortest_distances_of_other_pairs_Å": {"Sr–Bi": 3.74, "Sr–La": 3.76, "Ba–Bi": 3.78, "Ba–La": 3.78}, "lowest_mixture_of_other_formulas": [{"formula": "Ba2LaBiO6", "space_group": "C2/m", "share_of_atoms": 0.5, "formation_energy_eV_per_atom": -2.599, "structure_is_from": "the Materials Project"}, {"formula": "Sr2LaBiO6", "space_group": "P2_1/c", "share_of_atoms": 0.5, "formation_energy_eV_per_atom": -2.594, "structure_is_from": "the Materials Project"}], "energy_above_that_mixture_meV_per_atom": 25}, "notes_on_the_results": {"notes": ["Through their 8 O, Ba1 and Ba2 each share edges with 4 Ba, 2 Sr, 4 La and 4 Bi, and corners with 4 Ba. Through their 12 O, Ba3 and Ba4 each share faces with 4 La and 4 Bi, edges with 2 Ba and 4 Sr, and corners with 4 Ba and 8 Sr. Through their 8 O, Sr1 and Sr2 each share edges with 4 Ba, 2 Sr, 4 La and 4 Bi, and corners with 4 Ba. Through their 8 O, Sr3 and Sr4 each share edges with 2 Ba, 4 Sr, 4 La and 4 Bi, and corners with 4 Ba. Through its 6 O, La shares faces with 2 Ba, edges with 2 Ba and 4 Sr, and corners with 6 Bi. Through its 6 O, Bi shares faces with 2 Ba, edges with 2 Ba and 4 Sr, and corners with 6 La.", "The formation energy is relative to bcc Ba, fcc Sr (ferromagnetic in r²SCAN, unlike the real metal; the moments lower that metal by about 8 meV per Sr atom), double hcp La, rhombohedral Bi and O₂ molecules.", "Another structure of this formula, one from the Materials Project in space group P-1, lies 14 meV per atom below the crystal. That structure has a formation energy of −2.586 eV per atom and 16.5 Å³ per atom, and is listed with 20 atoms in its primitive cell. On its own mesh of k-points, that structure's gap is 2.6 eV in r²SCAN.", "No moments survive from a start with parallel spins.", "The band gap is indirect, from the zone-boundary point k = (0.5, 0.5, 0.5) to Γ. The least direct gap lies at Γ. Here k is in the reciprocal axes of the conventional cell."]}, "run_times": {"relaxation_and_ground_state": ["The learned potential PET-MAD, first guess at the structure, which DFT may not use (40 atoms): 19 s on 4 vCPUs (AMD EPYC).", "r²SCAN single point, 2 runs (40 atoms): 13 s (54 k-points) and 17 s (3×3×3 k-mesh, spin-polarised) on 16 vCPUs (AMD EPYC).", "r²SCAN single point (40 atoms, 3×3×3 k-mesh): 62 s on 4 vCPUs (Intel Xeon).", "r²SCAN relaxation (40 atoms, 3×3×3 k-mesh, 5 steps): 14 s on 16 vCPUs (AMD EPYC).", "r²SCAN single point with band energies, 3 runs (40 atoms, 3×3×3 k-mesh): from 15 s (bands at 7 k-points) to 23 s (bands at 15 k-points) on 16 vCPUs (AMD EPYC), summing to 60 s.", "r²SCAN+SOC single point with band energies (40 atoms, 3×3×3 k-mesh, bands at 11 k-points): 62 s on 16 vCPUs (AMD EPYC).", "Together these used 50 vCPU-minutes."]}}